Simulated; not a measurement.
{"material": "amorphous Ge₂₇Ga₁₄Si₁₃Te₄₆", "nominal_atomic_percent": {"Ga": 14.0, "Ge": 27.0, "Si": 13.0, "Te": 46.0}, "how_its_cells_were_made": "A learned potential (a NEP) cooled 6 melts of about 100 atoms (starting temperature 1200 K) at 0.7 K/ps, under 0.3 GPa, and another, PET-MAD, annealed them. VASP, in r²SCAN+rVV10 without spin, then relaxed each glass's atoms and volume at 0 K. The melts were cooled under a load, which was chosen to bring six trial glasses near their measured densities. So fast a quench leaves more disorder than a real glass has, and the composition may really crystallise or unmix.", "cell": "Number 3 of 6. One cell's values scatter about the glass's.", "atoms_in_the_cell": {"Ga": 14, "Ge": 27, "Si": 13, "Te": 46}, "structure": {"method": "A learned potential's quench, last relaxed in r²SCAN+rVV10 by our DFT code.", "cubic_cell_side_angstrom": 14.422, "positions_angstrom": {"Ga": [[13.33, 11.43, 6.25], [8.24, 1.59, 10.7], [4.11, 11.39, 0.34], [5.81, 2.0, 7.58], [8.61, 6.85, 5.16], [6.29, 4.18, 10.1], [2.37, 9.11, 6.88], [4.2, 6.75, 4.15], [8.08, 10.5, 8.88], [11.64, 6.62, 2.11], [11.2, 8.14, 7.92], [13.09, 4.59, 8.2], [0.75, 12.78, 2.38], [7.55, 7.51, 7.3]], "Ge": [[2.31, 1.6, 14.36], [4.24, 0.9, 1.39], [5.64, 2.3, 3.05], [11.49, 3.05, 9.39], [11.15, 10.42, 6.79], [1.78, 5.73, 12.78], [4.49, 9.83, 10.33], [1.76, 2.49, 7.75], [13.86, 5.67, 13.6], [9.2, 9.51, 1.19], [0.78, 4.31, 3.79], [3.84, 5.72, 6.36], [9.16, 0.02, 7.14], [5.24, 6.92, 7.97], [2.57, 12.25, 13.04], [1.0, 11.91, 9.39], [11.22, 10.36, 2.76], [7.72, 5.56, 2.26], [1.3, 8.11, 2.9], [13.19, 3.54, 0.29], [11.78, 0.6, 12.44], [4.52, 5.93, 10.07], [10.58, 0.93, 2.92], [10.6, 13.98, 5.13], [8.05, 0.73, 0.17], [2.0, 5.56, 10.29], [3.88, 3.27, 6.65]], "Si": [[10.8, 4.08, 11.46], [7.51, 10.11, 12.86], [2.88, 7.85, 13.08], [2.46, 10.93, 11.04], [9.41, 2.05, 8.62], [11.35, 2.79, 13.34], [13.19, 14.12, 14.19], [4.49, 9.19, 8.01], [0.03, 1.51, 0.68], [1.72, 6.8, 6.85], [1.07, 11.05, 7.15], [4.68, 7.78, 11.61], [0.33, 6.29, 8.66]], "Te": [[9.23, 14.08, 12.38], [9.49, 6.74, 0.59], [7.73, 3.85, 7.75], [9.01, 8.11, 9.5], [5.58, 1.6, 10.22], [13.59, 8.55, 8.93], [12.13, 6.21, 11.65], [2.63, 12.88, 6.16], [1.03, 8.99, 11.8], [11.01, 5.72, 7.06], [8.78, 4.36, 4.28], [3.5, 8.9, 0.85], [3.38, 3.74, 13.32], [6.88, 7.66, 12.77], [12.91, 13.97, 6.32], [6.78, 11.41, 0.44], [14.38, 0.8, 3.09], [2.68, 5.79, 2.21], [3.5, 12.89, 2.47], [0.14, 11.94, 14.25], [6.54, 10.17, 6.77], [6.63, 14.2, 6.51], [6.62, 7.68, 3.35], [9.7, 11.43, 4.76], [1.26, 3.07, 10.23], [11.33, 13.29, 1.27], [3.41, 9.32, 4.45], [3.15, 2.38, 4.35], [9.55, 2.85, 0.67], [5.64, 0.49, 13.62], [8.06, 14.3, 2.61], [13.6, 7.73, 0.76], [10.99, 8.01, 4.24], [6.51, 11.45, 10.85], [13.3, 11.89, 10.66], [2.42, 0.2, 12.13], [10.0, 10.13, 13.09], [14.1, 3.0, 6.3], [8.23, 4.0, 11.97], [5.9, 4.21, 1.05], [12.54, 0.69, 10.0], [14.42, 6.71, 4.99], [2.33, 14.34, 8.49], [13.91, 10.78, 3.69], [10.09, 12.17, 8.63], [12.33, 4.16, 2.67]]}}, "density": {"method": "The volume that VASP's r²SCAN+rVV10 gave after the learned potential's quench.", "known_error": "It was about 4% under the measured density in 32 chalcogenide glasses and films.", "g_per_cm3": 5.08}, "thermal_conductivity": {"method": "Calculated by the harmonic theory of Allen and Feldman, in r²SCAN+rVV10 without spin, by our plane-wave PAW DFT code. That relaxed the cell's atoms again at its volume, to 0.003 eV/Å, and found its force constants by perturbation theory, at 420 eV and Γ. They were interpolated to 4×4×4 wavevectors. The long-ranged forces of the Born charges are left out in this cell, where the filled and empty levels at that k-point, which may be a defect's, lie within 0.5 eV, and the levels there are smeared by 0.05 eV. A mode's diffusivity sums its couplings to the others by the heat flux, and we gave that sum's delta function a Gaussian's standard deviation of 0.39 meV, which is four spacings of the lower half of the modes. The modes have Bose–Einstein statistics, and the structure is frozen at every temperature. Anharmonicity, the long free paths of sound waves, any electrons' heat and a film's interfaces are left out.", "known_error": "It usually reads low, and it failed its check on changes. For about 35 chalcogenide glasses and films at room temperature, it gave a median of about 0.75 of the measured value, and 0.6 to 1.15 for eight in ten. Most bulk selenides read about 0.7, as did Ge₂Sb₂Te₅, the best-measured film, while one laboratory's films and two Te-rich glasses mostly read high. It followed the changes among bulk Ge–Ga–Se glasses, but among like tellurides it did worse than assuming none. Other temperatures are unchecked, and many such glasses soften or crystallise below 600 K.", "at_300_k_w_per_m_k": 0.168, "along_x_y_and_z_at_300_k_w_per_m_k": [0.187, 0.159, 0.159], "by_temperature_w_per_m_k": {"100 K": 0.153, "150 K": 0.162, "200 K": 0.165, "250 K": 0.167, "300 K": 0.168, "400 K": 0.169, "500 K": 0.17, "600 K": 0.17}}, "run_times": ["r²SCAN+rVV10 relaxation, perturbation theory and Allen–Feldman sums in our DFT code (100 atoms): 3,332 s on 16 vCPUs (AMD EPYC)."]}